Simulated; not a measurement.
{"formula": "Ca3B2N4", "space_group": "Immm", "property": "refractive index and optical absorption", "method": {"name": "r²SCAN by independent particles, moved to HSE06's gap, without excitons, local fields, phonons or spin–orbit coupling", "program": "dft", "known_error": "In our tests on 54 crystals with direct gaps over 1.2 eV, it missed the refractive index measured below the gap by 3% on average, while Abbe numbers were about a quarter too high, and absorption near the edge was often only half the measured."}, "notes": ["Local fields, which are strong in a molecule or a molecular ion, would lower the index most along its bonds, and can halve the birefringence.", "The onsets share the error of HSE06's gap. In our tests on 150 semiconductors to which it gave 1 to 4 eV, HSE06 missed the measured gap by 0.3 eV on average, and was up to about 1 eV too narrow in ionic ones.", "Coordinates of k are in the reciprocal axes of the conventional cell.", "The remaining notes are on the crystal's structure and ground state.", "The gap in r²SCAN is typically 20 to 30% too narrow, by our tests."], "caution": "The crystal's structure or ground state is in some doubt; see the notes after the results.", "values": {"refractive_index_at_long_wavelengths": 2.03, "electronic_permittivity": 4.14, "refractive_index_at_589_nm": 2.1, "refractive_index_at_589_nm_by_polarisation": {"along a": 1.96, "along b": 2.01, "along c": 2.31}, "birefringence_at_long_wavelengths": 0.301, "birefringence_at_589_nm": 0.348, "abbe_number": null, "onset_of_direct_absorption_at_1_per_μm_eV": 4.26, "onset_above_band_gap_eV": 1.75, "onset_of_direct_absorption_at_10_per_μm_eV": 4.57, "direct_absorption_at_589_nm_per_μm": 0, "efficiency_of_an_ideal_solar_cell_0.5_μm_thick_by_direct_absorption_percent": 2.6}, "structure": {"cell": {"a": 3.538, "b": 6.401, "c": 10.804}, "sites": [["Ca", "2a", 0, 0, 0], ["Ca", "4j", 0.5, 0, 0.2951], ["B", "4h", 0, 0.2163, 0.5], ["N", "8l", 0, 0.2481, 0.378]], "relaxed_in": "r²SCAN", "starting_structure": "a calculated one from the Open Quantum Materials Database"}, "ground_state": {"method": "r²SCAN", "program": "dft", "energy_above_hull_meV_per_atom": 93, "magnetic_order": "none"}, "notes_on_the_results": {"notes": ["Every transition is moved up by 0.74 eV, which makes the least direct gap 2.67 eV, as in HSE06. The band gap in HSE06 is 2.52 eV, and without phonons nothing is absorbed between the two.", "The transition across r²SCAN's least direct gap, at the zone-boundary point k = (0, 0, 1), is forbidden or nearly so: its Kane energy 2|p|²/m is under 0.01 eV. The first transition at that point whose mean Kane energy is 1 eV or more lies 1.92 eV higher.", "Direct absorption that is under 1 per μm, but can still matter in a thick piece, begins at the least direct gap of 2.67 eV.", "Some polarisation reaches 1 per μm at 2.87 eV, and each has done so by 4.41 eV. But they don't all reach it at once until 4.81 eV. By axis, it is first reached at 4.41 eV along a, 2.87 eV along b and 4.18 eV along c.", "Up to 10 eV, the mean ε₂, smoothed by 0.1 eV, has peaks of 3.3 at 5.3 eV, 6.4 at 6.8 eV and 5.0 at 8.7 eV.", "The mean index rises by 0.0514 from 656 to 486 nm, for an Abbe number of 21.4, which doesn't count, since the crystal absorbs at or near those wavelengths.", "Sunlight (AM1.5G) offers 6.0 mA/cm² above the band gap of 2.52 eV, of which a film 500 nm thick on a mirror, with no reflection at its front, absorbs 1.3 by direct transitions. With only the radiative loss of a perfect absorber with that gap, a film's efficiency would be 2.6%.", "The remaining notes are on the crystal's structure and ground state.", "The crystal lies 93 meV per atom above another structure of this formula, one from the Materials Project in space group Cmce."]}, "run_times": {"this_property": ["HSE06 single point with band energies (9 atoms, 135 k-points, bands at 6 k-points): 14 s on 16 vCPUs (Intel Xeon).", "r²SCAN single point with independent-particle optics (9 atoms, 135 k-points, 71 bands, k·p interpolation between the k-points): 67 s on 4 vCPUs (Intel Xeon).", "r²SCAN single point with independent-particle optics (9 atoms, 135 k-points, 1 k-point for the optics, 29 empty bands): 10 s on 4 vCPUs (Intel Xeon).", "Together these used 8.9 vCPU-minutes."]}}